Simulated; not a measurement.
{"formula": "AgCoCl4", "space_group": "P2/c", "property": "Bader charges", "method": {"name": "r²SCAN+U+rVV10 (U = 2.3 eV on Co), with Bader's analysis of the density", "program": "our DFT code", "known_error": "In our tests on over 100 crystals, our DFT code's and VASP's mean charges of an element differed by 0.01 e in the median, and by about 0.3 e at most, in perchlorates, where our DFT code's match a calculation with all the electrons."}, "notes": ["A Bader charge is not an oxidation state: in a salt it's usually smaller, and in an alloy it also counts how the atoms share the space.", "Our own script averages the atoms' charges, and gives any maximum of the density on a bond between two like atoms of a non-metal or metalloid to those atoms.", "The remaining notes are on the crystal's structure and ground state.", "r²SCAN+U+rVV10 can choose the wrong magnetic order, or give one to a crystal that really has none.", "With a U, an order of the d orbitals can distort a crystal far more than it really does."], "caution": "The crystal's structure or ground state is in some doubt; see the notes after the results.", "values": {"mean_charges_e": {"Ag": 0.84, "Co": 1.27, "Cl": -0.53}, "mean_basin_volumes_Å3": {"Ag": 16.5, "Co": 10.6, "Cl": 26.5}}, "structure": {"cell": {"a": 6.033, "b": 3.672, "c": 12.725, "beta": 108.53}, "sites": [["Ag", "2a", 0, 0, 0], ["Co", "2e", 0, 0.4333, 0.25], ["Cl", "4g", 0.2296, 0.069, 0.8674], ["Cl", "4g", 0.252, 0.4142, 0.1367]], "relaxed_in": "r²SCAN+U+rVV10 (U = 2.3 eV on Co)", "starting_structure": "a calculated one from the Alexandria database"}, "ground_state": {"method": "r²SCAN+U+rVV10", "program": "our DFT code", "energy_above_hull_meV_per_atom": 16, "magnetic_order": "antiferromagnetic"}, "notes_on_the_results": {"notes": ["The remaining notes are on the crystal's structure and ground state.", "The crystal's relaxation began in space group P-42c with 12 atoms in the primitive cell, and didn't keep that symmetry.", "The crystal has moments on Ag, which has no U, and in our tests on such compounds the gap in r²SCAN+U+rVV10 was typically a third of HSE06's."]}, "run_times": {"this_property": ["Our DFT code, r²SCAN+U+rVV10 single point with Bader charges (24 atoms, 72 k-points, spin-polarised): 77 s on 16 vCPUs (Intel Xeon)."]}}